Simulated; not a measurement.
{"formula": "CsCuScCl5", "space_group": "C2/c", "property": "Bader charges", "method": {"name": "r²SCAN+rVV10, with Bader's analysis of the density", "program": "our DFT code", "known_error": "In our tests on over 100 crystals, our DFT code's and VASP's mean charges of an element differed by 0.01 e in the median, and by about 0.3 e at most, in perchlorates, where our DFT code's match a calculation with all the electrons."}, "notes": ["A Bader charge is not an oxidation state: in a salt it's usually smaller, and in an alloy it also counts how the atoms share the space.", "Our own script averages the atoms' charges, and gives any maximum of the density on a bond between two like atoms of a non-metal or metalloid to those atoms.", "The remaining notes are on the crystal's structure and ground state.", "r²SCAN binds monovalent Cu in halides too weakly against divalent Cu and the metal, by 0.3 to 0.5 eV for each Cu atom in our tests against measurement. So it makes the real CuCl, CuBr and CuI unstable, and halides with less Cu too stable.", "r²SCAN+rVV10 puts Cu's and Ag's filled d levels too high, so such a compound's gap is typically 1 to 2 eV too narrow, and can close."], "structure": {"cell": {"a": 8.573, "b": 11.494, "c": 9.466, "beta": 110.27}, "sites": [["Cs", "4e", 0, 0.3504, 0.25], ["Cu", "4e", 0, 0.6886, 0.25], ["Sc", "4a", 0, 0, 0], ["Cl", "4e", 0, 0.062, 0.25], ["Cl", "8f", 0.0968, 0.1982, 0.5966], ["Cl", "8f", 0.2088, 0.4194, 0.9322]], "relaxed_in": "r²SCAN+rVV10", "starting_structure": "a calculated one from the Alexandria database"}, "values": {"mean_charges_e": {"Cs": 0.87, "Cu": 0.7, "Sc": 2.0, "Cl": -0.71}, "mean_basin_volumes_Å3": {"Cs": 36.3, "Cu": 15.3, "Sc": 9.8, "Cl": 31.1}}, "ground_state": {"method": "r²SCAN+rVV10", "program": "our DFT code", "energy_above_hull_meV_per_atom": 69, "magnetic_order": "none"}, "run_times": {"this_property": ["Our DFT code, r²SCAN+rVV10 single point with Bader charges (16 atoms, 96 k-points): 23 s on 16 vCPUs (Intel Xeon)."]}}